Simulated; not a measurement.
{"formula": "Mn2CrO5", "space_group": "P2/c", "property": "band gap", "method": {"name": "HSE06, without phonons or spin–orbit coupling", "program": "dft", "known_error": "In our tests on 44 magnetic insulators of 3d metals, HSE06 missed the measured gap, mostly an edge of absorption, by 0.7 eV on average, and was usually too wide."}, "notes": ["The least direct gap is taken within one spin.", "HSE06's band edges were sought on its k-mesh, at points where the ground state's bands lie at or near their edges, and where its own levels pointed to a narrower gap. So a place that symmetry doesn't fix is usually taken from those bands, and is only rough.", "HSE06 can hold up moments and open a false gap in a compound that is really a metal, as many with one d electron or a mixed valence are.", "Coordinates of k are in the reciprocal axes of the conventional cell.", "The remaining notes are on the crystal's structure and ground state.", "r²SCAN+U can choose the wrong magnetic order, or give one to a crystal that really has none."], "caution": "The crystal's structure or ground state is in some doubt; see the notes after the results.", "structure": {"cell": {"a": 6.985, "b": 4.961, "c": 9.827, "beta": 110.12}, "sites": [["Mn", "4g", 0.1504, 0.2308, 0.3867], ["Mn", "4g", 0.3388, 0.2359, 0.1282], ["Cr", "4g", 0.2528, 0.2719, 0.7538], ["O", "2e", 0, 0.524, 0.25], ["O", "2f", 0.5, 0.9273, 0.25], ["O", "4g", 0.1159, 0.0597, 0.1576], ["O", "4g", 0.2214, 0.4372, 0.5688], ["O", "4g", 0.2883, 0.096, 0.9441], ["O", "4g", 0.3861, 0.3794, 0.328]], "relaxed_in": "r²SCAN+U (U = 1.7 eV on Mn and 1 eV on Cr)", "starting_structure": "a calculated one from the Open Quantum Materials Database"}, "values": {"band_gap_eV": 1.74, "gap_type": "indirect", "valence_top_at": "zone-boundary point k = (0.5, 0.5, 0)", "conduction_bottom_at": "near k = (0, 0.19, 0)", "least_direct_gap_eV": 1.83, "least_direct_gap_at": "near k = (0, 0.05, 0)", "sizes_of_the_largest_moments_within_atomic_spheres_μB": {"Mn": 3.29, "Cr": 2.43}}, "ground_state": {"method": "r²SCAN+U", "program": "dft", "energy_above_hull_meV_per_atom": 42, "band_gap_eV": 0.44, "magnetic_order": "ferromagnetic"}, "notes_on_the_results": {"notes": ["Both edges belong to the majority spin.", "The remaining notes are on the crystal's structure and ground state.", "The crystal's relaxation began in space group C2/c with 16 atoms in the primitive cell, and didn't keep that symmetry.", "The gap depends on the magnetic order: on the k-points of the final runs in r²SCAN+U, an order with opposed spins at +10.2 meV per Mn or Cr atom has a gap about 0.5 eV wider than the given order's."]}, "run_times": {"this_property": ["HSE06 single point with band energies (32 atoms, 30 k-points, bands at 8 k-points, spin-polarised): 99 s on 16 vCPUs (AMD EPYC)."]}}